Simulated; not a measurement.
{"material": "amorphous Sb₂₇As₁₇Ge₁₂Se₄₄", "nominal_atomic_percent": {"As": 17.0, "Ge": 12.0, "Sb": 27.0, "Se": 44.0}, "how_its_cells_were_made": "A learned potential (a NEP) cooled 6 melts of about 100 atoms (starting temperature 1200 K) at 0.7 K/ps, under 0.3 GPa, and another, PET-MAD, annealed them. VASP, in r²SCAN+rVV10 without spin, then relaxed each glass's atoms and volume at 0 K. The melts were cooled under a load, which was chosen to bring six trial glasses near their measured densities. So fast a quench leaves more disorder than a real glass has, and the composition may really crystallise or unmix.", "cell": "Number 3 of 6. One cell's values scatter about the glass's.", "atoms_in_the_cell": {"As": 17, "Ge": 12, "Sb": 27, "Se": 44}, "structure": {"method": "A learned potential's quench, last relaxed in r²SCAN+rVV10 by our DFT code.", "cubic_cell_side_angstrom": 14.456, "positions_angstrom": {"As": [[5.51, 14.13, 12.43], [11.47, 11.37, 4.32], [8.2, 13.24, 6.74], [1.78, 8.1, 8.83], [1.41, 0.5, 1.42], [6.59, 6.72, 2.33], [8.38, 8.87, 8.61], [9.17, 12.08, 9.88], [8.7, 7.0, 0.96], [8.25, 14.44, 10.18], [7.41, 2.82, 10.25], [7.74, 13.29, 3.07], [6.55, 11.6, 4.43], [11.75, 8.27, 7.16], [10.47, 10.17, 8.19], [9.61, 8.24, 10.7], [12.37, 7.33, 9.42]], "Ge": [[8.95, 10.39, 11.69], [3.36, 0.99, 2.87], [0.02, 2.52, 1.78], [12.5, 9.28, 12.85], [10.27, 0.53, 11.46], [14.42, 6.56, 8.21], [0.93, 0.98, 9.33], [12.88, 1.53, 8.92], [7.63, 5.21, 9.64], [2.91, 8.35, 6.7], [9.62, 7.06, 7.42], [9.81, 11.45, 6.15]], "Sb": [[0.47, 13.22, 12.21], [9.47, 0.75, 7.98], [11.59, 12.68, 10.85], [12.49, 6.25, 1.08], [2.78, 6.17, 10.46], [10.63, 8.82, 3.78], [4.78, 2.48, 10.02], [2.76, 1.89, 13.49], [0.27, 3.54, 6.38], [5.99, 12.04, 10.81], [14.38, 10.06, 0.21], [10.07, 12.32, 2.21], [12.5, 0.13, 4.2], [4.16, 8.29, 13.68], [2.19, 4.94, 14.28], [3.45, 10.76, 2.93], [0.39, 3.38, 12.6], [3.26, 11.66, 8.08], [7.62, 2.98, 12.97], [6.06, 5.71, 7.49], [3.74, 1.21, 6.32], [0.23, 13.05, 2.89], [5.63, 13.2, 0.5], [1.22, 7.34, 4.01], [3.06, 14.38, 11.44], [8.46, 4.15, 4.81], [7.82, 6.63, 11.91]], "Se": [[4.78, 9.75, 6.96], [6.79, 4.35, 2.79], [3.25, 12.2, 0.69], [1.16, 9.49, 5.47], [8.12, 9.97, 5.28], [8.26, 6.67, 5.41], [10.99, 0.3, 2.14], [11.56, 7.15, 13.24], [3.78, 13.77, 4.53], [3.18, 2.88, 4.23], [1.18, 0.71, 6.86], [1.2, 10.81, 12.48], [6.7, 3.37, 6.59], [2.73, 8.54, 1.89], [3.65, 11.01, 10.58], [9.5, 4.74, 12.68], [9.82, 5.03, 8.6], [13.44, 9.2, 10.58], [1.02, 4.68, 2.13], [10.22, 5.61, 2.2], [5.49, 6.2, 0.2], [0.49, 4.33, 8.95], [3.92, 4.52, 8.49], [13.21, 12.32, 0.86], [12.96, 8.41, 2.51], [1.7, 7.32, 13.19], [5.96, 10.23, 2.56], [9.36, 9.26, 1.57], [4.24, 3.73, 12.22], [12.29, 2.78, 6.95], [10.76, 11.01, 13.17], [13.06, 2.7, 14.34], [13.77, 6.12, 5.92], [11.43, 2.46, 10.64], [4.95, 13.54, 8.11], [4.85, 7.57, 11.13], [3.38, 6.49, 5.31], [13.16, 2.62, 3.75], [0.44, 13.02, 9.6], [6.85, 10.46, 12.82], [11.73, 13.86, 8.31], [9.33, 1.06, 13.57], [8.38, 0.29, 4.87], [5.28, 1.2, 1.45]]}}, "density": {"method": "The volume that VASP's r²SCAN+rVV10 gave after the learned potential's quench.", "known_error": "It was about 4% under the measured density in 32 chalcogenide glasses and films.", "g_per_cm3": 4.9}, "thermal_conductivity": {"method": "Calculated by the harmonic theory of Allen and Feldman, in r²SCAN+rVV10 without spin, by our plane-wave PAW DFT code. That relaxed the cell's atoms again at its volume, to 0.003 eV/Å, and found its force constants by perturbation theory, at 300 eV and Γ. They were interpolated to 4×4×4 wavevectors, with the long-ranged forces of the Born charges. A mode's diffusivity sums its couplings to the others by the heat flux, and we gave that sum's delta function a Gaussian's standard deviation of 0.37 meV, which is four spacings of the lower half of the modes. The modes have Bose–Einstein statistics, and the structure is frozen at every temperature. Anharmonicity, the long free paths of sound waves, any electrons' heat and a film's interfaces are left out.", "known_error": "It usually reads low, and it failed its check on changes. For about 35 chalcogenide glasses and films at room temperature, it gave a median of about 0.75 of the measured value, and 0.6 to 1.15 for eight in ten. Most bulk selenides read about 0.7, as did Ge₂Sb₂Te₅, the best-measured film, while one laboratory's films and two Te-rich glasses mostly read high. It followed the changes among bulk Ge–Ga–Se glasses, but among like tellurides it did worse than assuming none. Other temperatures are unchecked, and many such glasses soften or crystallise below 600 K.", "at_300_k_w_per_m_k": 0.157, "along_x_y_and_z_at_300_k_w_per_m_k": [0.153, 0.145, 0.172], "by_temperature_w_per_m_k": {"100 K": 0.142, "150 K": 0.151, "200 K": 0.154, "250 K": 0.156, "300 K": 0.157, "400 K": 0.158, "500 K": 0.158, "600 K": 0.158}}, "dielectric_response": {"method": "Perturbation theory in r²SCAN+rVV10 by our DFT code, on one shifted k-point, with the ions' part from the harmonic modes at Γ. One soft mode can dominate that part in a cell.", "known_error": "These weren't checked against measurements, and defect levels in a quenched cell's gap can inflate them. In 99 chalcogenide cells the electronic constant was a median 6% above that of a method in VASP, and the static one 9%. In this cell, the program warned that the k-points may be too few for this response.", "electronic_dielectric_constant": 10.8, "static_dielectric_constant": 21.3, "mean_born_charges_e": {"As": -0.12, "Ge": 1.92, "Sb": 2.29, "Se": -1.88}}, "run_times": ["r²SCAN+rVV10 relaxation, perturbation theory with a field and Allen–Feldman sums in our DFT code (100 atoms): 1,385 s on 16 vCPUs (AMD EPYC)."]}